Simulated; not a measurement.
{"reaction": "PbEt2 → PbHEt + C2H4", "what": "β-Hydride elimination from Et in diethyllead, in the gas", "ligands": {"Et": "ethyl"}, "about": "Each species is calculated as one uncharged molecule in vacuum, in its lowest form found, whatever its form in a real solid, liquid or vapour. Molecules are chosen to fill series, and some have never been made.", "series": ["β-Hydride elimination from Et in MEt2, in the gas", "β-Hydride elimination from X in PbX2, in the gas"], "method": {"program": "The DFT code, in Gaussian basis sets, with all electrons and scalar relativity (X2C).", "structures": "Shapes, conformers and spins were searched with the learned potential OrbMol-v2. The lowest few of each spin were then relaxed in PBE0-D3(BJ), which also gave the harmonic vibrations. That used x2c-TZVPPall on C and H, and the energies' basis on other atoms.", "energies": "Single points on those structures, each with a search for lower electronic states, in x2c-TZVPPall (quadruple zeta from K on) with added diffuse functions, and with no counterpoise correction. Open shells are unrestricted, and so is a singlet where that lowers it. Each species has the spin that is lowest in ωB97M-V, which is the main method. ωB97M(2) is a double hybrid.", "CCSD(T)": "On restricted Hartree–Fock orbitals, in x2c-TZVPPall, plus MP2's change on going to x2c-QZVPPall with added diffuse functions. Hf to Hg instead have cc-pwCVTZ-PP and cc-pwCVQZ-PP, with core potentials. The valence is correlated, with any shells just under it, and the rest is frozen. It isn't extrapolated to a complete basis.", "thermal_terms": "An ideal gas at 1 bar, of rigid rotors with PBE0-D3(BJ)'s unscaled harmonic vibrations. The entropy of modes under about 100 cm⁻¹ is damped by Grimme's formula. Only one conformer counts, so entropies and free energies of floppy molecules are rough. All the methods share these terms, and the spin–orbit shift.", "charges_and_bond_orders": "Intrinsic charges and spin populations come from the DFT code's own form of intrinsic atomic orbitals, and bond orders are Wiberg–Mayer indices in similar orbitals.", "spin_orbit_coupling": "Its shift is that of self-consistent two-component PBE0, in a triple-zeta basis with spin–orbit core potentials on heavy atoms. A light degenerate radical has its first-order lowering instead, and a free F, Cl or Br atom has its hydride's shift plus that lowering (an atom's from the DFT code's built-in PBE atom)."}, "check_against_measurements": "This kind of step is unchecked, as the check had no such case. On 16 measured enthalpies of reductive elimination (of H2, CH4, SiH4 or a halogen, mostly from groups 13 and 14), ωB97M-V is off by a mean of 11 kJ/mol (3.7%), and passes the marks that were set beforehand.", "check_of_the_search": "Of 139 random reactions that were searched again, with 2.5 times the effort and other random starts, 0 of 263 species and 2 of 32 saddles came out over 4 kJ/mol lower. The largest fall in a barrier was 41 kJ/mol (13%). The reaction enthalpies moved by a mean of 0.1 kJ/mol (0.04%). That leaves out 1 whose repeat hadn't ended.", "products_less_reactants": {"enthalpy_at_298_K_kJ_per_mol": {"ωB97M-V": 99.8, "PBE0-D3(BJ)": 114.6, "r²SCAN-D4": 107.6, "ωB97M(2)": 104.9, "CCSD(T)": 101.0}, "agreement": "The 5 values agree on its sign. They span 15 kJ/mol, or 15% of ωB97M-V's.", "its_parts_kJ_per_mol": {"ωB97M-V electronic energy": 117.1, "spin–orbit shift": 0.7, "PBE0-D3(BJ) zero-point energy": -19.5, "heating to 298 K": 1.6}, "PBE0-D3(BJ)_entropy_at_298_K_J_per_mol_K": 153, "ωB97M-V_Gibbs_energy_at_1_bar_kJ_per_mol": {"298 K": 54, "500 K": 21, "700 K": -12}, "D3(BJ)_dispersion's_part_of_PBE0's_value_kJ_per_mol": 8.5}, "barrier": {"path": "One step, in the reactant's spin, in which a hydrogen moves from the ligand's β carbon to the centre, through a four-membered ring. No other mechanism was searched, and one may be faster.", "search": "It's the lowest found in 24 tries with the learned potential OrbMol-v2, refined in PBE0-D3(BJ). Only the potential's own saddle, which lies close by, was followed downhill to both sides.", "check_against_measurements": "This reaction counts as unchecked, as the check had too few cases like it. A check on 9 measured activation energies (of β-hydride elimination from alkyls of B, Al and Ga, and of the decay of SiH4, Si2H6 and GeH4) missed its marks, as only 5 gave a saddle in PBE0. With ωB97M-V added for such saddles, 9 of the same cases give one, and ωB97M-V is off by a mean of 10 kJ/mol (6.3%), and most on Si2H6, whose saddle lies under its products. Its changes between like molecules are 83% off, and too few are clear for a verdict.", "notes": ["In enthalpy the saddle lies below the separate products, so parting those takes more than this barrier."], "from_the_separate_reactants_to_the_saddle_without_tunnelling": {"enthalpy_at_298_K_kJ_per_mol": {"ωB97M-V": 99.3, "PBE0-D3(BJ)": 95.0, "r²SCAN-D4": 83.2, "ωB97M(2)": 99.1, "CCSD(T)": 96.6}, "agreement": "The 5 values agree on its sign. They span 16 kJ/mol, or 16% of ωB97M-V's.", "its_parts_kJ_per_mol": {"ωB97M-V electronic energy": 102.7, "spin–orbit shift": 10.6, "PBE0-D3(BJ) zero-point energy": -11.3, "heating to 298 K": -2.7}, "PBE0-D3(BJ)_entropy_at_298_K_J_per_mol_K": -12, "ωB97M-V_Gibbs_energy_at_1_bar_kJ_per_mol": {"298 K": 103, "500 K": 103, "700 K": 104}, "D3(BJ)_dispersion's_part_of_PBE0's_value_kJ_per_mol": -3.6}, "saddle_in_PBE0-D3(BJ)": {"imaginary_wavenumber_cm⁻¹": 760, "breaking": [{"bond": "C–H", "length_Å": 1.771, "order": 0.25}, {"bond": "Pb–C", "length_Å": 2.513, "order": 0.49}], "forming": [{"bond": "Pb–H", "length_Å": 1.918, "order": 0.65}], "moving_hydrogen's_intrinsic_charge_e": -0.11, "centre's_intrinsic_charge_e": 0.42, "atoms_Å": "Pb 0.000 0.000 0.000; C 1.993 -2.056 1.657; C 1.326 -1.864 0.309; H 1.261 -2.158 2.464; H 2.616 -2.957 1.688; H 2.638 -1.211 1.910; H 0.693 -2.721 0.060; H 2.077 -1.791 -0.484; C -0.068 0.511 2.626; C -1.133 -0.285 2.225; H 0.803 0.067 3.089; H 0.970 1.035 1.290; H -0.222 1.563 2.826; H -1.078 -1.360 2.345; H -2.114 0.146 2.085"}}, "rates": {"method": "Transition-state theory for this one path, with no tunnelling or recrossing. It's capped where the step or its reverse would outrun the collisions of hard spheres 5 Å across. It's the forward rate alone, in the high-pressure limit, so a small molecule at a reactor's pressure can be far slower, and a surface far faster. The rates aren't checked against measurements, and an error of 10 kJ/mol changes one 8-fold at 300 °C. The methods share their entropies, whose error can be tenfold too, and isn't in the spread.", "200 °C": {"log10_of_the_rate_per_s": {"ωB97M-V": 1.6, "PBE0-D3(BJ)": 2.0, "r²SCAN-D4": 3.4, "ωB97M(2)": 1.6, "CCSD(T)": 1.9}, "spread_across_methods_in_powers_of_ten": 1.8, "in_ωB97M-V": {"set_by": "the saddle", "ΔH_kJ_per_mol": 99, "log10_of_the_prefactor_of_exp(−ΔH/RT)_per_s": 12.5}}, "300 °C": {"log10_of_the_rate_per_s": {"ωB97M-V": 3.6, "PBE0-D3(BJ)": 4.0, "r²SCAN-D4": 5.1, "ωB97M(2)": 3.7, "CCSD(T)": 3.9}, "spread_across_methods_in_powers_of_ten": 1.5, "in_ωB97M-V": {"set_by": "the saddle", "ΔH_kJ_per_mol": 99, "log10_of_the_prefactor_of_exp(−ΔH/RT)_per_s": 12.6}}, "400 °C": {"log10_of_the_rate_per_s": {"ωB97M-V": 5.1, "PBE0-D3(BJ)": 5.4, "r²SCAN-D4": 6.3, "ωB97M(2)": 5.1, "CCSD(T)": 5.3}, "spread_across_methods_in_powers_of_ten": 1.2, "in_ωB97M-V": {"set_by": "the saddle", "ΔH_kJ_per_mol": 99, "log10_of_the_prefactor_of_exp(−ΔH/RT)_per_s": 12.7}}}, "species": [{"species": "PbEt2", "name": "diethyllead", "formula": "C4H10Pb", "spin": "singlet", "spins_tried": ["singlet", "triplet"], "starts_relaxed": {"by the learned potential": 38, "by DFT, until clearly higher": 5}, "in_PBE0-D3(BJ)": {"bonds_to_the_centre": [{"ligand": "Et", "count": 2, "distances_Å": {"Pb–C": 2.288}, "bond_order": 0.91, "relaxed_force_constant_N_per_m": 150, "ligand's_intrinsic_charge_e": -0.29}], "angles_degrees": {"C–Pb–C": [91]}, "centre's_charge_e": {"intrinsic": 0.58, "Bader": 0.75}, "dipole_moment_D": 0.19, "highest_filled_level_eV": -5.75, "orbital_gap_eV": 3.5, "zero_point_energy_kJ_per_mol": 333.3, "entropy_at_298_K_J_per_mol_K": 391, "strongest_harmonic_infrared_bands_[cm⁻¹,km/mol]": [[417, 38], [445, 41], [3018, 158], [3076, 71], [3101, 106]], "atoms_Å": "Pb 0.000 0.000 0.000; C 2.840 -1.103 -1.127; C 2.225 0.142 -0.511; H 2.356 -1.369 -2.070; H 3.908 -0.981 -1.340; H 2.744 -1.970 -0.468; H 2.328 1.011 -1.169; H 2.723 0.415 0.426; C -1.348 2.648 1.311; C -0.034 2.172 0.719; H -1.310 3.695 1.628; H -2.170 2.561 0.594; H -1.633 2.060 2.188; H 0.254 2.770 -0.153; H 0.791 2.269 1.433"}}, {"species": "PbHEt", "name": "ethylhydridolead", "formula": "C2H6Pb", "spin": "singlet", "spins_tried": ["singlet", "triplet"], "starts_relaxed": {"by the learned potential": 30, "by DFT, until clearly higher": 4}, "in_PBE0-D3(BJ)": {"bonds_to_the_centre": [{"ligand": "H", "count": 1, "distances_Å": {"Pb–H": 1.848}, "bond_order": 0.96, "relaxed_force_constant_N_per_m": 150, "ligand's_intrinsic_charge_e": -0.17}, {"ligand": "Et", "count": 1, "distances_Å": {"Pb–C": 2.284}, "bond_order": 0.93, "relaxed_force_constant_N_per_m": 152, "ligand's_intrinsic_charge_e": -0.27}], "angles_degrees": {"C–Pb–H": [92]}, "centre's_charge_e": {"intrinsic": 0.45, "Bader": 0.74}, "dipole_moment_D": 0.92, "highest_filled_level_eV": -6.07, "orbital_gap_eV": 3.56, "zero_point_energy_kJ_per_mol": 179.6, "entropy_at_298_K_J_per_mol_K": 325, "strongest_harmonic_infrared_bands_[cm⁻¹,km/mol]": [[550, 67], [1595, 562], [3021, 65], [3079, 31], [3102, 56]], "atoms_Å": "Pb 0.000 0.000 0.000; H 1.427 -1.168 0.120; C -1.414 0.869 2.766; C -0.271 0.004 2.268; H -1.509 0.847 3.857; H -2.375 0.547 2.357; H -1.285 1.917 2.480; H -0.394 -1.044 2.562; H 0.691 0.318 2.687"}}, {"species": "C2H4", "name": "ethylene", "formula": "C2H4", "smiles": "C=C", "spin": "singlet"}], "run_times": ["search over shapes, conformers and spins, with the learned potential OrbMol-v2, 3 runs (6 to 15 atoms): 14 to 63 s each on 4 vCPUs (AMD EPYC).", "PBE0-D3(BJ) relaxations and vibrations, in the DFT code (15 atoms): 368 s on 8 vCPUs (AMD EPYC).", "single points in four functionals, with PBE0's charges and bond orders, in the DFT code, 2 runs (15 atoms): 135 to 220 s each on 8 vCPUs (AMD EPYC).", "PBE0-D3(BJ) relaxations and vibrations, in the DFT code, 2 runs (6 to 9 atoms): 10 to 252 s each on 4 vCPUs (AMD EPYC).", "single points in four functionals, with PBE0's charges and bond orders, in the DFT code, 2 runs (6 to 9 atoms): 17 to 176 s each on 4 vCPUs (AMD EPYC).", "PBE0 single points without and with spin–orbit coupling, in the DFT code, 4 runs (6 to 15 atoms): 3 to 19 s each on 4 vCPUs (AMD EPYC).", "CCSD(T) in a triple-zeta basis, and MP2 in a quadruple-zeta one, in the DFT code, 3 runs (9 to 15 atoms): 17 to 97 s each on 16 vCPUs (AMD EPYC).", "CCSD(T) in a triple-zeta basis, and MP2 in a quadruple-zeta one, in the DFT code (6 atoms): 5 s on 4 vCPUs (AMD EPYC).", "search for the saddle point, with the learned potential OrbMol-v2 (15 atoms): 188 s on 4 vCPUs (AMD EPYC).", "PBE0-D3(BJ) saddle search and vibrations, in the DFT code (15 atoms): 107 s on 8 vCPUs (AMD EPYC)."]}